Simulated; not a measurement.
{"formula": "La2CuZn3Al4", "space_group": "P-4m2", "property": "optical response and colour of a metal", "method": {"name": "r²SCAN", "program": "dft", "known_error": "In our tests on 21 metals, its reflectance near 633 nm missed the measured one by 4 percentage points in the median, but by 19 to 28 in copper, TiN and AuAl₂, and in an earlier test by 38 in VN."}, "notes": ["The spectrum is that of independent particles, without local fields or spin–orbit coupling. The free electrons' damping isn't calculated, but taken as 0.1 eV. The transitions between bands are smeared by 0.1 eV, and their lifetimes, which would smooth peaks and dips, are left out.", "A reflectance is a flat surface's at normal incidence, and the colour is that of its mirror reflection in daylight. They and ε are means over polarisations. The film is free-standing and has that mean ε, and the sunlight is AM1.5G. The sphere is far smaller than the wavelength, and a value for a range is a mean over photon energy.", "r²SCAN misplaces the f levels of La, so the transitions from or to them are unreliable.", "The lowest plasmon is taken as the first energy at which ε₁ rises through zero with an ε₂ under 2, or under 5 if that zero is sharp. The strongest peak of energy loss can lie far higher. Over 8 eV ε₁ often grazes zero, so the plasmon can be many eV wide, and another zero could have counted. Its energy hasn't been tested against measurement."], "values": {"unscreened_plasma_energy_of_free_electrons_eV": 4.6, "least_unscreened_plasma_energy_over_polarisations_eV": 3.99, "polarisation_of_plasmon_and_onset": "across c", "lowest_plasmon_eV": 13.21, "interband_onset_eV": null, "reflectance_percent": {"450 nm": 56, "550 nm": 56, "633 nm": 56, "650 nm": 56}, "permittivity_at_633_nm": {"ε1": -0.24, "ε2": 23}, "interband_ε2": {"0.5 eV": 43, "0.75 eV": 25, "1 eV": 24, "1.25 eV": 24, "1.5 eV": 25, "2 eV": 22, "3 eV": 15, "5 eV": 8.4}, "plasmonic_quality_−ε1/ε2_at_633_nm": 0.01, "colour_CIELAB": {"L*": 79, "a*": 0, "b*": 0, "C*": 0}, "sunlight_absorbed_by_an_opaque_piece_percent": 41, "daylight_through_a_10_nm_film_percent": 21, "width_of_hyperbolic_range_eV": 0.0, "absorption_of_a_small_sphere_in_water_um2_per_um3": {"400 to 700 nm": 14, "700 to 1350 nm": 5.8}, "mean_interband_ε2_from_800_to_2500_nm": 26}, "structure": {"cell": {"a": 4.3, "c": 10.608}, "sites": [["La", "2g", 0, 0.5, 0.243], ["Cu", "1a", 0, 0, 0], ["Zn", "1b", 0.5, 0.5, 0], ["Zn", "2g", 0, 0.5, 0.639], ["Al", "1c", 0.5, 0.5, 0.5], ["Al", "1d", 0, 0, 0.5], ["Al", "2g", 0, 0.5, 0.8787]], "relaxed_in": "r²SCAN", "starting_structure": "a calculated one from the Alexandria database"}, "ground_state": {"method": "r²SCAN", "program": "dft", "energy_above_hull_meV_per_atom": 30, "magnetic_order": "none"}, "notes_on_the_results": {"notes": ["The free electrons' plasma energy is 4.60 eV (4.9 across c and 4.0 along c). The plasmon is given for light polarised across c, where the crystal conducts best. That polarisation's ε₁ first rises through zero at 1.16 eV, but with an ε₂ of 26 that is too damped to count as a plasmon. The lowest zero that is sharp, or has little loss, is the plasmon at 13.21 eV.", "For light polarised across c, the ε₂ of the transitions between bands is already over 1 at 0.3 eV, the lowest energy that is looked at, so no onset is given. A clear window, in which it stays under 1 just above the plasmon, is looked for only where the plasmon lies under 5 eV.", "At 633 nm, by axis, ε is 0.17 + 26i across c and −1.1 + 17i along c. Depending on the polarisation, it reflects 58% across c and 52% along c, a contrast of 5 points by the unrounded values.", "The absorption of a small sphere of it in water has no strong, clear peak between 0.5 and 5 eV, but rises to 61 μm² per μm³ by 5 eV. The sphere's plasmon needs ε₁ near −3.5 and a small ε₂.", "From 1.61 eV to 1.97 eV, ε₁ is negative for one polarisation and positive for another, and that is the widest of several such stretches. But to count as hyperbolic it has to be larger in size than ε₂ in both, and no such range is 0.05 eV wide. Within that stretch it comes nearest at 1.68 eV, where ε is 2.8 + 22i across c and −2.4 + 19i along c."]}, "run_times": {"this_property": ["r²SCAN single point with independent-particle optics (10 atoms, 294 k-points, 147-point k-mesh for the optics, 127 bands, k·p interpolation between the k-points): 75 s on 4 vCPUs (AMD EPYC)."]}}